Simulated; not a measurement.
{"material": "amorphous Si₅₃Ca₂₇Al₂₀ oxynitride with 23% N", "family": "silicate glasses and oxynitrides", "design": {"base": "Si", "second": "Ca", "second_percent": 27, "third": "Al", "third_percent": 20, "fourth": null, "fourth_percent": 0, "nitrogen": 23}, "nominal_atomic_percent": {"Al": 8.12, "Ca": 10.97, "N": 13.66, "O": 45.72, "Si": 21.53}, "method": "One cell of this glass, which learned potentials quenched from the melt and DFT then relaxed. One cell's values scatter about the glass's. Springs kept the hot anions from pairing. So fast a quench leaves more disorder than a real glass has, and the composition may really crystallise or unmix. VASP then calculated the cells in r²SCAN+rVV10 at one k-point, without spin. A cell counts as relaxed if no force is over 0.15 eV/Å. A learned potential proposes how the ions follow a strain or a field, and directions in which it slides are pinned. That can leave one cell's modulus a fifth too high. The moduli are Voigt's averages, an upper bound. Neighbours are counted within 1.32 times the cation's usual distance to its three nearest anions, and their means are over the cations. The mean bond length averages each kind of bond's median. The formation energy is from the elements' crystals and molecules, whose runs had their own cutoff and k-meshes, with no correction. The electrons' responses are plain r²SCAN's. The spectrum is of independent electrons on a finer mesh, with the empty bands raised by HSE06's shift. Tauc's line is fitted where α is 30,000 to 200,000 per cm, and no gap is given where it ends well below the cells' lowest transitions. The index is at 633 nm, from ε∞ in a finite field, with that spectrum's dispersion.", "check_against_measurements": {"summary": "Against measurements on dense films and bulk glasses of oxides and oxynitrides, this method's mean error, and its root-mean-square error in a change, were: density 1% low and 5% (45 cases); Young's modulus 18% low and 21% (29 cases); index 1% high and 3% (34 cases); dielectric constant κ 3% low and 37% (76 cases); Tauc gap 13% low and 23% (31 cases, and 1 with no value). Over amorphous materials of all sorts, they were 1% high and 2% for 50 bond lengths, and 1% high and 13% for 53 coordination numbers. No formation energy or thermal conductivity was compared.", "properties": {"density": {"bar": "met", "least_change_taken_as_resolved": "12%"}, "Young's modulus": {"bar": "missed, with an error in a change of 21% (23% among films), against a bar of 11% and 64% for predicting no change", "least_change_taken_as_resolved": "26%"}, "refractive index": {"bar": "missed, with an error in a change of 4.1% among films, against a bar of 3.5% and 19% for predicting no change", "least_change_taken_as_resolved": "7%"}, "dielectric constant κ": {"bar": "missed, with an error in a change of 37% (45% among films), against a bar of 15% and 90% for predicting no change", "least_change_taken_as_resolved": "45%"}, "Tauc gap": {"bar": "missed, with an error in a change of 23%, against a bar of 9% and 39% for predicting no change", "least_change_taken_as_resolved": "26%"}, "mean bond length": {"bar": "missed, with an error in a change of 2.7% among films, against a bar of 2% and 22% for predicting no change", "least_change_taken_as_resolved": "4%"}, "mean coordination number": {"bar": "missed, with an error in a change of 13% (15% among films), against a bar of 10% and 69% for predicting no change", "least_change_taken_as_resolved": "17%"}}}, "atoms_in_the_cell": {"Al": 8, "Ca": 11, "N": 14, "O": 46, "Si": 22}, "density_g_per_cm3": 2.732, "youngs_modulus_gpa": 76.651, "mean_coordination": 4.488, "mean_bond_length_angstrom": 1.951, "formation_energy_ev_per_atom": -2.663, "bulk_modulus_gpa": 59.105, "shear_modulus_gpa": 29.852, "failures": [], "structure_from_the_learned_potential": {"cubic_cell_side_angstrom": 11.064, "positions_angstrom": {"Al": [[1.225, 7.895, 5.559], [3.414, 6.901, 10.326], [3.177, 2.117, 1.143], [10.425, 1.463, 0.247], [9.465, 10.256, 10.733], [2.975, 0.177, 6.585], [7.121, 2.358, 4.823], [3.942, 2.455, 7.129]], "Ca": [[6.202, 10.03, 3.639], [0.662, 1.992, 3.296], [0.714, 2.96, 8.083], [8.823, 6.468, 3.315], [6.58, 0.707, 7.784], [2.896, 7.205, 2.24], [1.441, 10.882, 9.809], [8.876, 4.938, 10.205], [4.79, 9.705, 0.292], [7.265, 7.357, 8.304], [0.011, 6.623, 0.818]], "N": [[7.131, 6.78, 10.532], [4.734, 2.703, 8.851], [7.369, 2.655, 1.24], [4.662, 5.62, 9.748], [2.698, 7.685, 6.74], [10.067, 2.652, 6.286], [8.53, 3.008, 3.835], [4.718, 2.846, 0.559], [9.688, 7.218, 9.969], [3.703, 4.374, 7.247], [4.434, 6.071, 4.959], [3.211, 8.536, 9.625], [10.866, 10.801, 0.741], [3.285, 1.574, 2.925]], "O": [[6.802, 6.331, 6.242], [7.977, 5.022, 8.103], [6.039, 5.117, 1.176], [8.796, 9.422, 5.178], [5.159, 8.377, 5.336], [3.04, 10.783, 4.905], [2.256, 10.144, 7.743], [10.436, 9.785, 9.361], [10.412, 9.396, 3.069], [1.837, 3.217, 0.973], [2.282, 1.76, 7.02], [8.903, 5.062, 5.539], [2.451, 3.967, 9.529], [0.337, 9.359, 5.556], [0.198, 1.722, 9.838], [2.136, 4.795, 5.006], [7.835, 1.082, 5.803], [6.139, 0.89, 10.323], [1.494, 10.82, 2.768], [4.088, 9.945, 2.54], [9.009, 4.797, 1.722], [6.772, 3.598, 6.05], [5.342, 3.539, 3.023], [8.687, 0.848, 10.861], [0.831, 7.911, 8.369], [0.061, 4.586, 10.528], [4.628, 0.802, 6.872], [2.547, 7.962, 4.287], [6.699, 10.974, 1.6], [3.458, 0.87, 10.812], [1.165, 5.817, 2.675], [6.811, 7.261, 3.7], [10.249, 0.486, 4.658], [7.238, 9.634, 7.429], [10.097, 2.38, 1.694], [10.927, 4.1, 4.127], [4.065, 3.116, 5.155], [2.214, 5.91, 0.165], [9.414, 8.272, 7.493], [5.781, 1.352, 4.199], [1.247, 8.521, 1.387], [8.036, 9.289, 10.771], [9.56, 11.0, 7.146], [9.055, 7.574, 1.463], [0.184, 6.594, 5.013], [4.623, 7.303, 0.622]], "Si": [[8.774, 3.267, 2.146], [1.609, 4.385, 10.881], [10.274, 9.896, 4.58], [8.718, 9.601, 6.842], [4.552, 2.333, 3.786], [4.759, 1.849, 10.279], [0.47, 9.812, 1.908], [0.886, 5.404, 4.172], [3.051, 10.923, 3.311], [2.38, 8.545, 8.173], [5.895, 3.552, 1.477], [3.637, 4.705, 5.633], [7.604, 4.889, 6.57], [8.423, 7.721, 11.055], [10.392, 8.235, 8.854], [9.466, 1.126, 6.011], [9.61, 3.669, 5.02], [4.005, 4.301, 8.907], [5.696, 6.163, 11.041], [7.221, 1.027, 0.591], [3.681, 7.614, 5.41], [5.946, 6.911, 4.966]]}}, "structure_relaxed_by_dft": {"cubic_cell_side_angstrom": 11.028, "positions_angstrom": {"Al": [[1.224, 7.877, 5.537], [3.403, 6.879, 10.291], [3.159, 2.095, 1.147], [10.386, 1.481, 0.231], [9.418, 10.235, 10.676], [2.943, 0.166, 6.567], [7.095, 2.347, 4.818], [3.92, 2.445, 7.092]], "Ca": [[6.202, 10.005, 3.643], [0.643, 1.984, 3.265], [0.714, 2.978, 8.053], [8.848, 6.508, 3.319], [6.542, 0.684, 7.771], [2.877, 7.193, 2.213], [1.438, 10.84, 9.768], [8.83, 4.91, 10.186], [4.812, 9.676, 0.301], [7.272, 7.332, 8.299], [0.005, 6.597, 0.8]], "N": [[7.11, 6.747, 10.516], [4.727, 2.69, 8.811], [7.34, 2.663, 1.236], [4.653, 5.596, 9.729], [2.697, 7.654, 6.71], [10.036, 2.65, 6.279], [8.5, 2.999, 3.828], [4.689, 2.842, 0.56], [9.631, 7.174, 9.917], [3.667, 4.373, 7.23], [4.439, 6.054, 4.939], [3.211, 8.513, 9.591], [10.807, 10.781, 0.737], [3.278, 1.554, 2.923]], "O": [[6.788, 6.337, 6.237], [7.94, 5.0, 8.093], [6.004, 5.113, 1.204], [8.761, 9.386, 5.15], [5.152, 8.366, 5.306], [3.015, 10.723, 4.893], [2.221, 10.099, 7.718], [10.409, 9.733, 9.331], [10.386, 9.347, 3.053], [1.812, 3.19, 0.99], [2.256, 1.751, 7.001], [8.878, 5.06, 5.528], [2.45, 3.934, 9.514], [0.345, 9.342, 5.538], [0.208, 1.718, 9.79], [2.149, 4.772, 4.951], [7.809, 1.078, 5.807], [6.109, 0.879, 10.3], [1.49, 10.782, 2.735], [4.082, 9.898, 2.529], [8.98, 4.813, 1.73], [6.734, 3.603, 6.023], [5.307, 3.534, 3.029], [8.654, 0.87, 10.8], [0.841, 7.836, 8.357], [0.054, 4.562, 10.49], [4.595, 0.779, 6.859], [2.537, 7.933, 4.256], [6.71, 10.933, 1.607], [3.439, 0.859, 10.78], [1.142, 5.814, 2.652], [6.817, 7.252, 3.68], [10.211, 0.494, 4.627], [7.222, 9.585, 7.419], [10.059, 2.395, 1.678], [10.891, 4.084, 4.106], [4.061, 3.088, 5.169], [2.209, 5.88, 0.171], [9.405, 8.222, 7.444], [5.769, 1.332, 4.185], [1.233, 8.492, 1.341], [7.987, 9.263, 10.689], [9.552, 10.947, 7.119], [9.051, 7.593, 1.448], [0.183, 6.569, 5.008], [4.603, 7.292, 0.626]], "Si": [[8.741, 3.279, 2.147], [1.6, 4.356, 10.856], [10.242, 9.866, 4.558], [8.699, 9.557, 6.817], [4.535, 2.314, 3.788], [4.734, 1.846, 10.245], [0.458, 9.782, 1.881], [0.884, 5.386, 4.151], [3.039, 10.872, 3.302], [2.374, 8.502, 8.144], [5.863, 3.547, 1.482], [3.633, 4.694, 5.616], [7.576, 4.885, 6.552], [8.391, 7.7, 11.015], [10.365, 8.183, 8.818], [9.443, 1.123, 6.002], [9.578, 3.659, 5.009], [3.999, 4.284, 8.88], [5.674, 6.145, 11.023], [7.203, 1.036, 0.593], [3.676, 7.593, 5.38], [5.944, 6.9, 4.943]]}}, "run_times": ["melt and quench on the learned potential PET-MAD-S 1.6 (with VASP's single points, to correct its pressure), 6 runs (101 atoms): 5,160 to 8,155 s each on 4 vCPUs (AMD EPYC).", "r²SCAN+rVV10 relaxation in VASP, 6 runs (101 atoms): 236 to 419 s each on 16 vCPUs (AMD EPYC, Intel Xeon).", "r²SCAN response to a field in VASP, 4 runs (101 atoms): 696 to 2,127 s each on 16 vCPUs (AMD EPYC, Intel Xeon).", "r²SCAN+rVV10 force constants in VASP, 4 runs (101 atoms): 647 to 931 s each on 16 vCPUs (AMD EPYC, Intel Xeon).", "r²SCAN+rVV10 elastic constants in VASP, 6 runs (101 atoms): 762 to 1,873 s each on 16 vCPUs (AMD EPYC).", "HSE06 levels in VASP, 4 runs (101 atoms): 127 to 219 s each on 16 vCPUs (AMD EPYC).", "r²SCAN optical spectrum in VASP, 4 runs (101 atoms): 745 to 850 s each on 16 vCPUs (AMD EPYC, Intel Xeon)."]}